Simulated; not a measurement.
{"material": "amorphous Sn₅₁Ga₃₅W₁₄ oxide", "family": "amorphous oxide semiconductors", "design": {"base": "Sn", "second": "Ga", "second_percent": 35, "third": "W", "third_percent": 14, "fourth": null, "fourth_percent": 0}, "nominal_atomic_percent": {"Ga": 11.8, "O": 66.27, "Sn": 17.2, "W": 4.72}, "method": "One cell of this glass, which learned potentials quenched from the melt and DFT then relaxed. One cell's values scatter about the glass's. Springs kept the hot anions from pairing. So fast a quench leaves more disorder than a real glass has, and the composition may really crystallise or unmix. VASP then calculated the cells in r²SCAN+rVV10 at one k-point, without spin. A cell counts as relaxed if no force is over 0.15 eV/Å. A learned potential proposes how the ions follow a strain or a field, and directions in which it slides are pinned. That can leave one cell's modulus a fifth too high. The moduli are Voigt's averages, an upper bound. Neighbours are counted within 1.32 times the cation's usual distance to its three nearest anions, and their means are over the cations. The mean bond length averages each kind of bond's median. The formation energy is from the elements' crystals and molecules, whose runs had their own cutoff and k-meshes, with no correction. The electrons' responses are plain r²SCAN's. ε∞ is from our DFT code, by perturbation theory on a 3×3×3 mesh, with the cells as VASP had relaxed them. The ions' part of κ is VASP's, with Born charges from a finite field at one k-point. The spectrum is VASP's, of independent electrons on a 3×3×3 mesh, with the empty bands raised by HSE06's shift. Tauc's line is fitted where α is 30,000 to 200,000 per cm, and no gap is given where it ends well below the cells' lowest transitions. The index is at 633 nm, from our DFT code's ε∞, with that spectrum's dispersion.", "check_against_measurements": {"summary": "Against measurements on dense films and bulk glasses of oxides and oxynitrides, this method's mean error, and its root-mean-square error in a change, were: density 1% low and 5% (45 cases); Young's modulus 18% low and 21% (29 cases); index 1% high and 3% (34 cases); dielectric constant κ 3% low and 37% (76 cases); Tauc gap 13% low and 23% (31 cases, and 1 with no value). Over amorphous materials of all sorts, they were 1% high and 2% for 50 bond lengths, and 1% high and 13% for 53 coordination numbers. No formation energy or thermal conductivity was compared. Those cases had ε∞ from VASP's finite field at one k-point, so the index and κ with our DFT code's ε∞ haven't been compared with measurements.", "properties": {"density": {"bar": "met", "least_change_taken_as_resolved": "12%"}, "Young's modulus": {"bar": "missed, with an error in a change of 21% (23% among films), against a bar of 11% and 64% for predicting no change", "least_change_taken_as_resolved": "26%"}, "refractive index": {"bar": "missed, with an error in a change of 4.1% among films, against a bar of 3.5% and 19% for predicting no change", "least_change_taken_as_resolved": "7%"}, "dielectric constant κ": {"bar": "missed, with an error in a change of 37% (45% among films), against a bar of 15% and 90% for predicting no change", "least_change_taken_as_resolved": "57%"}, "mean bond length": {"bar": "missed, with an error in a change of 2.7% among films, against a bar of 2% and 22% for predicting no change", "least_change_taken_as_resolved": "4%"}, "mean coordination number": {"bar": "missed, with an error in a change of 13% (15% among films), against a bar of 10% and 69% for predicting no change", "least_change_taken_as_resolved": "17%"}}}, "atoms_in_the_cell": {"Ga": 12, "O": 67, "Sn": 17, "W": 5}, "density_g_per_cm3": 6.422, "youngs_modulus_gpa": 105.33, "mean_coordination": 5.265, "mean_bond_length_angstrom": 1.986, "formation_energy_ev_per_atom": -1.902, "static_dielectric_constant": 14.686, "refractive_index": 2.072, "tauc_gap_ev": 3.553, "bulk_modulus_gpa": 98.766, "shear_modulus_gpa": 39.83, "electronic_dielectric_constant": 4.118, "hse06_gap_between_levels_at_gamma_ev": 3.102, "failures": [], "structure_from_the_learned_potential": {"cubic_cell_side_angstrom": 10.819, "positions_angstrom": {"Ga": [[6.288, 9.419, 9.606], [8.667, 3.007, 5.689], [6.737, 0.444, 4.333], [9.937, 0.026, 5.484], [5.935, 5.276, 1.59], [3.335, 9.689, 10.757], [2.411, 9.96, 3.172], [8.423, 0.596, 0.162], [0.316, 3.338, 0.814], [5.699, 3.924, 4.751], [0.599, 0.304, 0.201], [6.128, 7.017, 4.354]], "O": [[5.789, 2.102, 8.882], [9.74, 8.851, 5.427], [3.622, 10.12, 1.765], [8.416, 1.839, 7.336], [6.26, 4.002, 3.016], [1.035, 1.701, 1.398], [4.743, 4.412, 7.959], [8.0, 10.623, 5.782], [0.05, 1.077, 8.114], [3.066, 2.965, 9.149], [6.96, 3.87, 6.105], [4.077, 3.167, 5.242], [5.196, 4.628, 10.716], [8.879, 7.929, 2.939], [0.376, 3.565, 9.092], [8.808, 8.634, 8.067], [6.156, 8.744, 5.136], [7.113, 5.838, 8.883], [10.322, 9.871, 9.94], [6.373, 8.207, 0.1], [4.457, 2.112, 0.571], [2.174, 7.045, 1.66], [7.145, 1.569, 1.155], [8.86, 9.971, 1.224], [5.196, 5.67, 5.213], [4.184, 7.744, 3.662], [3.378, 7.981, 10.181], [4.849, 7.29, 7.557], [6.55, 10.088, 2.717], [1.21, 8.627, 3.828], [9.79, 2.856, 2.167], [2.154, 5.789, 4.34], [10.325, 4.982, 0.29], [9.716, 3.819, 7.166], [3.357, 9.653, 7.847], [2.899, 1.492, 6.842], [0.666, 7.673, 10.473], [9.363, 4.374, 4.517], [6.476, 6.859, 2.548], [10.729, 6.054, 2.916], [1.03, 9.853, 1.554], [0.099, 6.3, 5.871], [9.956, 1.533, 10.484], [5.635, 0.818, 5.942], [9.916, 6.214, 8.715], [2.12, 0.92, 3.787], [1.547, 4.176, 6.452], [3.596, 10.011, 4.849], [8.492, 3.34, 9.612], [2.0, 5.807, 8.844], [5.147, 1.284, 3.436], [5.017, 10.508, 10.481], [10.128, 0.019, 3.582], [0.765, 8.236, 7.982], [6.173, 9.603, 7.712], [10.233, 1.865, 5.264], [2.694, 7.679, 6.269], [0.875, 10.315, 6.166], [8.866, 7.45, 10.616], [1.068, 3.617, 3.682], [4.19, 5.237, 2.334], [7.551, 0.025, 9.455], [7.652, 4.731, 1.044], [1.948, 4.243, 0.802], [7.461, 6.714, 5.907], [7.749, 2.038, 4.14], [2.073, 0.017, 9.889]], "Sn": [[7.924, 8.61, 6.301], [0.315, 1.78, 3.379], [7.458, 8.496, 1.691], [2.857, 7.586, 8.339], [5.309, 0.496, 1.574], [3.773, 1.19, 4.963], [0.809, 8.272, 5.857], [7.867, 3.067, 2.347], [3.223, 3.499, 7.106], [6.782, 0.774, 7.635], [10.354, 9.123, 2.602], [6.196, 5.615, 7.175], [1.787, 0.124, 7.851], [1.367, 5.926, 0.074], [0.373, 5.188, 7.657], [8.564, 5.372, 10.126], [4.478, 8.899, 6.282]], "W": [[3.139, 6.469, 3.037], [4.684, 3.094, 9.921], [10.05, 8.203, 9.393], [0.19, 5.094, 4.292], [9.796, 2.522, 8.62]]}}, "structure_relaxed_by_dft": {"cubic_cell_side_angstrom": 10.781, "positions_angstrom": {"Ga": [[6.251, 9.366, 9.54], [8.648, 3.005, 5.664], [6.723, 0.42, 4.297], [9.918, 0.04, 5.466], [5.898, 5.253, 1.577], [3.306, 9.581, 10.747], [2.401, 9.918, 3.176], [8.376, 0.603, 0.161], [0.402, 3.388, 0.837], [5.665, 3.9, 4.727], [0.605, 0.309, 0.203], [6.154, 6.986, 4.326]], "O": [[5.735, 2.106, 8.846], [9.695, 8.817, 5.414], [3.626, 10.031, 1.777], [8.401, 1.83, 7.328], [6.232, 3.981, 2.998], [1.09, 1.721, 1.365], [4.684, 4.416, 7.93], [7.983, 10.612, 5.778], [0.094, 1.094, 8.076], [3.003, 2.939, 9.103], [6.918, 3.826, 6.098], [4.025, 3.176, 5.21], [5.148, 4.63, 10.68], [8.812, 7.91, 2.955], [0.36, 3.572, 9.041], [8.743, 8.599, 8.065], [6.169, 8.738, 5.089], [7.109, 5.806, 8.852], [10.282, 9.851, 9.895], [6.287, 8.148, 0.076], [4.414, 2.09, 0.574], [2.202, 7.073, 1.706], [7.1, 1.576, 1.148], [8.839, 9.938, 1.216], [5.183, 5.655, 5.195], [4.191, 7.736, 3.752], [3.288, 7.853, 10.165], [4.854, 7.256, 7.515], [6.538, 10.033, 2.673], [1.217, 8.571, 3.834], [9.758, 2.803, 2.109], [2.125, 5.768, 4.374], [10.362, 5.005, 0.312], [9.647, 3.823, 7.148], [3.376, 9.587, 7.817], [2.896, 1.473, 6.816], [0.619, 7.677, 10.517], [9.303, 4.37, 4.45], [6.452, 6.835, 2.509], [10.708, 6.113, 2.913], [1.038, 9.827, 1.564], [0.056, 6.28, 5.86], [9.921, 1.509, 10.422], [5.614, 0.84, 5.912], [9.886, 6.208, 8.72], [2.111, 0.928, 3.771], [1.512, 4.164, 6.391], [3.576, 9.988, 4.839], [8.463, 3.333, 9.617], [1.983, 5.778, 8.78], [5.128, 1.273, 3.412], [4.966, 10.441, 10.423], [10.113, 0.005, 3.563], [0.758, 8.205, 7.98], [6.154, 9.561, 7.647], [10.228, 1.884, 5.239], [2.678, 7.634, 6.231], [0.887, 10.269, 6.152], [8.797, 7.438, 10.622], [1.041, 3.637, 3.571], [4.165, 5.231, 2.374], [7.499, 0.028, 9.414], [7.643, 4.725, 1.058], [2.058, 4.267, 0.749], [7.449, 6.692, 5.892], [7.735, 2.024, 4.125], [2.077, 10.753, 9.861]], "Sn": [[7.886, 8.598, 6.292], [0.318, 1.776, 3.343], [7.455, 8.434, 1.616], [2.885, 7.521, 8.276], [5.283, 0.473, 1.555], [3.761, 1.199, 4.934], [0.791, 8.238, 5.854], [7.85, 3.059, 2.343], [3.178, 3.483, 7.073], [6.741, 0.788, 7.601], [10.327, 9.054, 2.597], [6.188, 5.57, 7.156], [1.807, 0.104, 7.835], [1.463, 5.974, 0.075], [0.338, 5.161, 7.621], [8.556, 5.356, 10.121], [4.465, 8.837, 6.213]], "W": [[3.138, 6.47, 3.098], [4.619, 3.089, 9.891], [10.012, 8.176, 9.37], [0.182, 5.098, 4.264], [9.751, 2.49, 8.614]]}}, "run_times": ["r²SCAN response to a field in our DFT code, 4 runs (100 to 101 atoms): 30 to 33 s each on one H100."]}